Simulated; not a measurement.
{"formula": "C15H13Cl2CoN5S", "space_group": "P-1", "property": "electric field gradients and quadrupole couplings", "method": {"name": "r²SCAN+rVV10", "program": "dft", "known_error": "In our tests on 74 crystals, none a known magnet or with a U, 83 quadrupole couplings lay typically 10% from the measured ones, but small ones can be far off, and in four salts with nearly degenerate d orbitals Fe's Mössbauer splittings were mostly 1.6 to 3 times too large."}, "notes": ["The gradients are for atoms at rest. Vzz is the tensor's principal value of largest size. A coupling is the size of eQVzz/h, for the isotope's tabulated quadrupole moment Q (Stone, IAEA, INDC(NDS)-0833, 2021). A site's number counts its element's sites in the structure's order.", "The gradients are those of the magnetic state, whose order, uneven filling of the orbitals or slight distortion can give a site a gradient or an asymmetry that the structure's symmetry forbids. Where it makes a site's atoms differ, the largest is given. An NQR line leaves out the hyperfine field of that order, which would split it.", "Our tests had no ²H, and no ¹⁴N in a molecule. Where water or a CH₃, NH₃ or NH₄ group turns, a measured coupling is an average, and can be far smaller.", "The remaining notes are on the crystal's structure and ground state.", "Without a U, the gap in r²SCAN+rVV10 of a compound with moments on an open d shell can be several times too narrow.", "r²SCAN+rVV10 can choose the wrong magnetic order, or give one to a crystal that really has none."], "caution": "Some of these results are doubtful; see the notes after them.", "structure": {"cell": {"a": 8.274, "b": 8.783, "c": 13.354, "alpha": 78.03, "beta": 80.05, "gamma": 67.76}, "sites": [["Co", "2i", 0.1874, 0.1005, 0.1897], ["C", "2i", 0.0157, 0.7184, 0.2419], ["C", "2i", 0.0483, 0.7818, 0.32], ["C", "2i", 0.0892, 0.1381, 0.6112], ["C", "2i", 0.178, 0.8683, 0.8567], ["C", "2i", 0.1562, 0.2654, 0.7636], ["C", "2i", 0.2079, 0.5986, 0.6605], ["C", "2i", 0.2138, 0.3677, 0.9911], ["C", "2i", 0.2605, 0.1221, 0.6193], ["C", "2i", 0.2662, 0.682, 0.5702], ["C", "2i", 0.2963, 0.1867, 0.6959], ["C", "2i", 0.3207, 0.5263, 0.737], ["C", "2i", 0.3481, 0.8461, 0.8815], ["C", "2i", 0.4322, 0.6924, 0.5578], ["C", "2i", 0.4581, 0.379, 0.3638], ["C", "2i", 0.4864, 0.5368, 0.7272], ["N", "2i", 0.0429, 0.884, 0.8356], ["N", "2i", 0.155, 0.2803, 0.9428], ["N", "2i", 0.19, 0.3293, 0.8449], ["N", "2i", 0.2639, 0.4444, 0.8326], ["N", "2i", 0.2819, 0.4703, 0.9222], ["H", "2i", 0.0649, 0.0843, 0.552], ["H", "2i", 0.1191, 0.6598, 0.1854], ["H", "2i", 0.0767, 0.5946, 0.672], ["H", "2i", 0.181, 0.7732, 0.3247], ["H", "2i", 0.1801, 0.7414, 0.51], ["H", "2i", 0.34, 0.9424, 0.9244], ["H", "2i", 0.3673, 0.0561, 0.5669], ["H", "2i", 0.3304, 0.3673, 0.3729], ["H", "2i", 0.4012, 0.7248, 0.9289], ["H", "2i", 0.436, 0.8515, 0.8109], ["H", "2i", 0.4294, 0.1714, 0.7055], ["H", "2i", 0.4322, 0.5201, 0.21], ["H", "2i", 0.4748, 0.7583, 0.4867], ["S", "2i", 0.208, 0.3539, 0.1213], ["Cl", "2i", 0.2306, 0.0802, 0.3543], ["Cl", "2i", 0.3875, 0.8801, 0.128]], "relaxed_in": "r²SCAN+rVV10", "starting_structure": "a measured one from the Crystallography Open Database"}, "values": {"sites": {"Co": {"Vzz_1e21_V_per_m2": 4.4, "asymmetry": 0.64, "isotope": "59Co", "quadrupole_coupling_size_MHz": 44.7, "highest_NQR_line_MHz": 9.16}, "C1": {"Vzz_1e21_V_per_m2": 3.01, "asymmetry": 0.34}, "C2": {"Vzz_1e21_V_per_m2": 3.15, "asymmetry": 0.09}, "C3": {"Vzz_1e21_V_per_m2": 3.61, "asymmetry": 0.04}, "C4": {"Vzz_1e21_V_per_m2": -4.15, "asymmetry": 0.09}, "C5": {"Vzz_1e21_V_per_m2": 3.61, "asymmetry": 0.76}, "C6": {"Vzz_1e21_V_per_m2": 2.86, "asymmetry": 0.34}, "C7": {"Vzz_1e21_V_per_m2": -1.56, "asymmetry": 0.55}, "C8": {"Vzz_1e21_V_per_m2": 3.08, "asymmetry": 0.1}, "C9": {"Vzz_1e21_V_per_m2": 3.12, "asymmetry": 0.1}, "C10": {"Vzz_1e21_V_per_m2": 3.01, "asymmetry": 0.35}, "C11": {"Vzz_1e21_V_per_m2": 3.49, "asymmetry": 0.85}, "C12": {"Vzz_1e21_V_per_m2": 2.3, "asymmetry": 0.12}, "C13": {"Vzz_1e21_V_per_m2": 3.42, "asymmetry": 0.03}, "C14": {"Vzz_1e21_V_per_m2": 3.16, "asymmetry": 0.1}, "C15": {"Vzz_1e21_V_per_m2": 2.92, "asymmetry": 0.36}, "N1": {"Vzz_1e21_V_per_m2": -4.72, "asymmetry": 0.01, "isotope": "14N", "quadrupole_coupling_size_MHz": 2.33, "highest_NQR_line_MHz": 1.76}, "N2": {"Vzz_1e21_V_per_m2": -9.16, "asymmetry": 0.67, "isotope": "14N", "quadrupole_coupling_size_MHz": 4.53, "highest_NQR_line_MHz": 4.16}, "N3": {"Vzz_1e21_V_per_m2": -6.65, "asymmetry": 0.93, "isotope": "14N", "quadrupole_coupling_size_MHz": 3.29, "highest_NQR_line_MHz": 3.23}, "N4": {"Vzz_1e21_V_per_m2": -6.32, "asymmetry": 0.94, "isotope": "14N", "quadrupole_coupling_size_MHz": 3.12, "highest_NQR_line_MHz": 3.08}, "N5": {"Vzz_1e21_V_per_m2": -9.12, "asymmetry": 0.68, "isotope": "14N", "quadrupole_coupling_size_MHz": 4.51, "highest_NQR_line_MHz": 4.15}, "H1": {"Vzz_1e21_V_per_m2": 2.84, "asymmetry": 0.06, "isotope": "2H", "quadrupole_coupling_size_MHz": 0.196, "highest_NQR_line_MHz": 0.15}, "H2": {"Vzz_1e21_V_per_m2": 2.84, "asymmetry": 0.07, "isotope": "2H", "quadrupole_coupling_size_MHz": 0.196, "highest_NQR_line_MHz": 0.151}, "H3": {"Vzz_1e21_V_per_m2": 2.85, "asymmetry": 0.07, "isotope": "2H", "quadrupole_coupling_size_MHz": 0.197, "highest_NQR_line_MHz": 0.151}, "H4": {"Vzz_1e21_V_per_m2": 2.84, "asymmetry": 0.05, "isotope": "2H", "quadrupole_coupling_size_MHz": 0.196, "highest_NQR_line_MHz": 0.15}, "H5": {"Vzz_1e21_V_per_m2": 2.92, "asymmetry": 0.05, "isotope": "2H", "quadrupole_coupling_size_MHz": 0.202, "highest_NQR_line_MHz": 0.154}, "H6": {"Vzz_1e21_V_per_m2": 2.69, "asymmetry": 0.04, "isotope": "2H", "quadrupole_coupling_size_MHz": 0.186, "highest_NQR_line_MHz": 0.141}, "H7": {"Vzz_1e21_V_per_m2": 2.89, "asymmetry": 0.05, "isotope": "2H", "quadrupole_coupling_size_MHz": 0.2, "highest_NQR_line_MHz": 0.152}, "H8": {"Vzz_1e21_V_per_m2": 2.84, "asymmetry": 0.07, "isotope": "2H", "quadrupole_coupling_size_MHz": 0.196, "highest_NQR_line_MHz": 0.15}, "H9": {"Vzz_1e21_V_per_m2": 2.75, "asymmetry": 0.04, "isotope": "2H", "quadrupole_coupling_size_MHz": 0.19, "highest_NQR_line_MHz": 0.144}, "H10": {"Vzz_1e21_V_per_m2": 2.74, "asymmetry": 0.04, "isotope": "2H", "quadrupole_coupling_size_MHz": 0.19, "highest_NQR_line_MHz": 0.144}, "H11": {"Vzz_1e21_V_per_m2": 2.75, "asymmetry": 0.06, "isotope": "2H", "quadrupole_coupling_size_MHz": 0.19, "highest_NQR_line_MHz": 0.145}, "H12": {"Vzz_1e21_V_per_m2": 2.85, "asymmetry": 0.07, "isotope": "2H", "quadrupole_coupling_size_MHz": 0.197, "highest_NQR_line_MHz": 0.151}, "H13": {"Vzz_1e21_V_per_m2": 2.88, "asymmetry": 0.05, "isotope": "2H", "quadrupole_coupling_size_MHz": 0.199, "highest_NQR_line_MHz": 0.152}, "S": {"Vzz_1e21_V_per_m2": 22.2, "asymmetry": 0.26, "isotope": "33S", "quadrupole_coupling_size_MHz": 37.2, "highest_NQR_line_MHz": 18.8}, "Cl1": {"Vzz_1e21_V_per_m2": 9.31, "asymmetry": 0.07, "Vzz_axis": "towards a neighbouring Co", "isotope": "35Cl", "quadrupole_coupling_size_MHz": 18.4, "highest_NQR_line_MHz": 9.2}, "Cl2": {"Vzz_1e21_V_per_m2": 9.57, "asymmetry": 0.07, "Vzz_axis": "towards a neighbouring Co", "isotope": "35Cl", "quadrupole_coupling_size_MHz": 18.9, "highest_NQR_line_MHz": 9.46}}}, "ground_state": {"method": "r²SCAN+rVV10", "program": "dft", "energy_above_hull_meV_per_atom": 321, "magnetic_order": "antiferromagnetic", "kind_of_order_is_decided_in_this_method": false}, "notes_on_the_results": {"notes": ["By Löwdin's projections, Cl1's p orbital along the axis of Vzz holds 1.79 electrons, and the two across it 1.94 each on average; Cl2's p orbital along the axis of Vzz holds 1.78 electrons, and the two across it 1.94 each on average. These counts move charge from anions to cations, so they compare only between sites with like neighbours, and to about 0.03 electron. In our tests an imbalance of under 0.2 electron followed the gradient poorly.", "Where the asymmetry is near 1, Vzz's sign and axis say little.", "The remaining notes are on the crystal's structure and ground state.", "Its volume ends 6% smaller than in the measured structure from which it began. The calculation leaves out thermal and zero-point expansion.", "The magnetic order is undecided, since the lowest states are too close to rank with confidence."]}, "run_times": {"this_property": ["r²SCAN+rVV10 single point with electric field gradients (74 atoms, 60 k-points, spin-polarised): 8.9 min on 16 vCPUs (Intel Xeon).", "r²SCAN+rVV10 single point (74 atoms, 60 k-points, spin-polarised): 9.5 min on 16 vCPUs (Intel Xeon).", "Together these used 4.9 vCPU-hours."]}}